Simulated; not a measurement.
{"formula": "Gd3Sc5O12", "space_group": "Ia-3d", "property": "orbital make-up of the electronic states", "method": {"name": "r²SCAN, with Löwdin's projections of the states", "program": "our DFT code", "known_error": "In our tests on 61 crystals, our DFT code and VASP agreed within 0.05 eV on a centre and 1 point on a share nine times in ten, but another choice of orbitals often changes a share by 10 to 60% of itself, and typically moves a centre by 0.1 eV, or by 0.3 for an early metal's d and 0.7 for a metal's p."}, "notes": ["Our DFT code projects the states on free atoms' orbitals, made orthogonal by Löwdin's method, and our own script averages over energy, so counts and shares are approximate.", "A shell's centre is the mean energy of the middle 80% of its filled states, over all its element's atoms, and its marks are the means around their 10% and 90% points. Its count includes its share of the bonds, so a formally empty shell has one too.", "What a shell has below the lowest energy that is counted, as in the 2s bands of N, O and F, is left out, so its count can be short.", "r²SCAN puts Gd's filled 4f states about 3 eV too high, and its empty ones too low.", "Energies are from the valence-band top, and states are counted down to −12 eV. A shell may have gaps between its marks, so its centre is a mean and needn't be a level. Weight in a distant band can pull a mark far out, and the centre too.", "The shares of the highest filled and the lowest empty state are means over any states that are degenerate with them. Those within 0.3 eV can differ, since a flatter band nearby can outweigh that state.", "The rest of the states lies in shells that aren't named, such as most elements' outer s, or in no orbital, as between the atoms. Most metals' empty p shells aren't projected on, so their neighbours' counts and shares take in part of that weight.", "The d shells of Gd and Sc are wide enough to take in part of the neighbours' states, so their weight in the filled states can be too high.", "These states are calculated without spin–orbit coupling, which would split Gd 4f.", "The remaining notes are on the crystal's structure and ground state.", "The gap in r²SCAN is typically 20 to 30% too narrow, by our tests.", "r²SCAN can choose the wrong magnetic order, or give one to a crystal that really has none."], "caution": "The crystal's structure or ground state is in some doubt; see the notes after the results.", "structure": {"cell": {"a": 12.865}, "sites": [["Gd", "24c", 0.125, 0, 0.25], ["Sc", "16a", 0, 0, 0], ["Sc", "24d", 0.375, 0, 0.25], ["O", "96h", 0.0248, 0.059, 0.6516]], "relaxed_in": "r²SCAN", "starting_structure": "a calculated one from the Alexandria database"}, "values": {"filled_shells": {"Gd 5d": {"electrons_per_atom": 1.1, "centre_eV": -2.09, "lower_mark_eV": -3.0, "upper_mark_eV": -0.8}, "Gd 4f": {"electrons_per_atom": 7.1, "centre_eV": -2.21, "lower_mark_eV": -2.5, "upper_mark_eV": -1.6}, "Sc 3d": {"electrons_per_atom": 1.2, "centre_eV": -1.9, "lower_mark_eV": -2.9, "upper_mark_eV": -0.7}, "O 2p": {"electrons_per_atom": 4.9, "centre_eV": -1.49, "lower_mark_eV": -2.8, "upper_mark_eV": -0.3}}, "shares_within_0.3_eV_of_the_valence_band_top_percent": {"O 2p": 90, "Gd 4f": 4, "Sc 3d": 2, "Gd 5d": 1, "the rest": 2}, "shares_within_0.3_eV_of_the_conduction_band_bottom_percent": {"Gd 5d": 45, "Sc 3d": 31, "Gd 4f": 17, "O 2p": 3, "the rest": 5}, "shares_of_the_highest_filled_state_percent": {"O 2p": 89, "Gd 4f": 6, "Sc 3d": 2, "Gd 5d": 1, "the rest": 2}, "shares_of_the_lowest_empty_state_percent": {"Gd 5d": 54, "Sc 3d": 36, "O 2p": 3, "Gd 4f": 1, "the rest": 6}}, "ground_state": {"method": "r²SCAN", "program": "our DFT code", "energy_above_hull_meV_per_atom": 91, "magnetic_order": "antiferromagnetic", "kind_of_order_is_decided_in_this_method": false}, "notes_on_the_results": {"notes": ["The remaining notes are on the crystal's structure and ground state.", "The magnetic order is undecided, since the lowest states are too close to rank with confidence.", "The gap depends on the order: in r²SCAN and on the same k-points, another state, with a net moment of 7.0 μB per formula unit, has a gap that is 0.07 eV narrower."]}, "run_times": {"this_property": ["Our DFT code, r²SCAN single point with density of states (80 atoms, 3×3×3 k-mesh, 6×6×6 k-mesh for the density of states, spin-polarised): 68 min on 16 vCPUs (Intel Xeon)."]}}